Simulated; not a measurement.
{"formula": "MnNi6Al", "space_group": "P4/mmm", "property": "Bader charges", "method": {"name": "r²SCAN, with Bader's analysis of the density", "program": "our DFT code", "known_error": "In our tests on over 100 crystals, our DFT code's and VASP's mean charges of an element differed by 0.01 e in the median, and by about 0.3 e at most, in perchlorates, where our DFT code's match a calculation with all the electrons."}, "notes": ["Sites are numbered by element in the order of the structure's list, and are given only where an element's atoms differ by 0.05 e or more.", "A Bader charge is not an oxidation state: in a salt it's usually smaller, and in an alloy it also counts how the atoms share the space.", "Our own script averages the atoms' charges, and gives any maximum of the density on a bond between two like atoms of a non-metal or metalloid to those atoms.", "Electrons between the atoms, as in an electride, count as an atom's unless the density has a maximum there.", "The remaining notes are on the crystal's structure and ground state.", "r²SCAN can give a metal moments that are too large, or that the real one lacks, and can choose the wrong order."], "structure": {"cell": {"a": 3.544, "c": 7.05}, "sites": [["Mn", "1a", 0, 0, 0], ["Ni", "1c", 0.5, 0.5, 0], ["Ni", "1d", 0.5, 0.5, 0.5], ["Ni", "4i", 0, 0.5, 0.2519], ["Al", "1b", 0, 0, 0.5]], "relaxed_in": "r²SCAN", "starting_structure": "a calculated one from the Materials Project"}, "values": {"mean_charges_e": {"Mn": 0.69, "Ni": -0.46, "Al": 2.04}, "charges_of_unlike_sites_e": {"Ni1": -0.23, "Ni2": -0.65, "Ni3": -0.46}, "mean_basin_volumes_Å3": {"Mn": 10.0, "Ni": 12.3, "Al": 5.0}}, "ground_state": {"method": "r²SCAN", "program": "our DFT code", "energy_above_hull_meV_per_atom": 8, "magnetic_order": "ferromagnetic"}, "run_times": {"this_property": ["Our DFT code, r²SCAN single point with Bader charges (8 atoms, 968 k-points, spin-polarised): 1.9 min on 4 vCPUs (Intel Xeon)."]}}